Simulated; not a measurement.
{"formula": "La2SnBi6", "space_group": "C2/m", "property": "relaxed structure and formation energy", "method": {"name": "r²SCAN+rVV10", "program": "our DFT code"}, "notes": ["A learned potential took the relaxation's first steps, and DFT finished it. No distortion of lower symmetry was looked for, except any that an order of spins or orbitals brings, so the crystal may be unstable against one.", "The values with spin–orbit coupling rest on a further run, with no atom moved. All the others leave it out. In our tests on six compounds, our DFT code and VASP differed by 0.01 eV per atom on average in the coupling's effect on the formation energy.", "The hull is built from a list of measured and predicted phases of these elements, in the same method. Most of those were relaxed by a learned potential and then loosely by DFT, which in a few left the potential's cell as it was.", "Without spin–orbit coupling, which lowers free atoms of Tl, Pb, Bi and Po, the cohesive energy is too high.", "The states at the Fermi level are averaged over about 0.1 eV.", "A label such as Bi1 counts that element's sites, in the structure's order.", "The formation energy is relative to double hcp La, grey Sn and rhombohedral Bi.", "Our list of phases has no other structure of this formula, so none was compared."], "values": {"formation_energy_eV_per_atom": -0.511, "energy_above_hull_meV_per_atom": 81, "cohesive_energy_eV_per_atom": 3.53, "band_gap_eV": 0.0, "states_at_fermi_level_per_eV_per_atom": 0.48, "unenhanced_sommerfeld_coefficient_mJ_per_K2_per_mol_of_atoms": 1.12, "density_g_per_cm3": 9.54, "volume_Å3_per_atom": 31.92, "magnetic_order": "none", "formation_energy_with_spin_orbit_eV_per_atom": -0.523, "band_gap_with_spin_orbit_eV": 0.0, "states_at_fermi_level_with_spin_orbit_per_eV_per_atom": 0.45, "dimensions_of_bonding": 3, "is_polar": false, "nearest_neighbours_Å": {"Bi–Bi": 3.01, "La–Sn": 3.32}, "neighbours": {"La": "2 Sn at 3.32 Å and 9 Bi at 3.45 to 3.59 Å", "Sn": "4 La at 3.32 Å and 6 Bi (2 at 3.37 and 4 at 3.48 Å)", "Bi1": "3 Bi (1 at 3.01 and 2 at 3.61 Å) and 4 La (2 at 3.45 and 2 at 3.49 Å)", "Bi2": "4 Bi (2 at 3.13 and 2 at 3.45 Å), 1 Sn at 3.37 Å and 3 La (2 at 3.50 and 1 at 3.57 Å)", "Bi3": "4 Bi (2 at 3.13 and 2 at 3.61 Å), 2 Sn at 3.48 Å and 2 La at 3.55 and 3.59 Å"}, "lowest_mixture_of_other_formulas": [{"formula": "LaBi2", "space_group": "C2/m", "share_of_atoms": 0.667, "formation_energy_eV_per_atom": -0.887, "structure_is_from": "our own calculations"}, {"formula": "Bi", "share_of_atoms": 0.222}, {"formula": "Sn", "share_of_atoms": 0.111}], "energy_above_that_mixture_meV_per_atom": 81}, "structure": {"cell": {"a": 17.052, "b": 4.568, "c": 8.375, "beta": 118.27}, "sites": [["La", "4i", 0.4406, 0, 0.6751], ["Sn", "2a", 0, 0, 0], ["Bi", "4i", 0.0919, 0, 0.6599], ["Bi", "4i", 0.2147, 0, 0.3251], ["Bi", "4i", 0.338, 0, 0.9632]], "relaxed_in": "r²SCAN+rVV10", "before_relaxation": {"source": "a calculated one from the Alexandria database", "space_group": "C2/m", "cell": {"a": 16.971, "b": 4.622, "c": 8.411, "beta": 117.63}, "sites": [["La", "4i", 0.4428, 0, 0.6799], ["Sn", "2a", 0, 0, 0], ["Bi", "4i", 0.0936, 0, 0.6599], ["Bi", "4i", 0.2155, 0, 0.3284], ["Bi", "4i", 0.3361, 0, 0.9645]]}}, "notes_on_the_results": {"notes": ["No moments survive from a start with parallel spins."], "on_the_method": {"known_error": "On compounds with a large volume per atom in our tests, it missed measured formation enthalpies by 0.06 eV per atom and volumes by 1.7% on average. Its competing phases and elements may have used any of our builds. Put on one zero, their energies agreed within 0.13 meV per atom in nine of ten, but about one magnetic run in fifty ended in another state."}}, "run_times": {"relaxation_and_ground_state": ["The learned potential PET-MAD, first guess at the structure, which DFT may not use (9 atoms): 16 s on 4 vCPUs (AMD EPYC).", "Our DFT code, r²SCAN+rVV10 single point, 2 runs (9 atoms): 13 s (36 k-points, spin-polarised) and 14 s (135 k-points, light settings) on 4 vCPUs (AMD EPYC).", "Our DFT code, r²SCAN+rVV10 single point, 2 runs (9 atoms): 10 s (135 k-points, spin-polarised, light settings) and 11 s (324 k-points) on 16 vCPUs (AMD EPYC).", "Our DFT code, r²SCAN+rVV10 relaxation (9 atoms, 135 k-points, 6 steps): 19 s on 16 vCPUs (AMD EPYC).", "Our DFT code, r²SCAN+rVV10 single point with band energies (9 atoms, 200 k-points, bands at 214 k-points): 14 s on 16 vCPUs (AMD EPYC).", "Our DFT code, r²SCAN+rVV10 single point with density of states (9 atoms, 80 k-points, 640-point k-mesh for the density of states): 17 s on 16 vCPUs (AMD EPYC).", "Our DFT code, r²SCAN+rVV10+SOC single point with density of states (9 atoms, 80 k-points, 640-point k-mesh for the density of states): 48 s on 16 vCPUs (AMD EPYC).", "Together these used 35 vCPU-minutes."]}}